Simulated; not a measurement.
{"formula": "AgCr2Te4", "space_group": "Fd-3m", "property": "surface energy and work function", "of": {"face": "(1 1 0)", "terminations": ["half a plane of Te, with Cr at 0.19 Å beneath it as cut", "half a plane of Te, with AgCrTe2 at 1.83 Å beneath it as cut"]}, "method": {"name": "r²SCAN+rVV10 on a slab", "program": "dft", "known_error": "In our r²SCAN tests on four faces of Fe and Ni, work functions were 0.25 to 1.0 eV too low, and Fe's mean surface energy matched measurement; other magnets' are untested."}, "notes": ["The slab was started in the crystal's magnetic order, and no other was tried at the face.", "The surface stress is rough: in our test on one face of a metal, it went from 0.8 to 1.9 N/m with the mesh and the thickness.", "The moments are sizes, for each element's outermost atoms, however deep those lie. Each is within a sphere whose radius is about 0.4 of its atom's shortest bond, so a change in that bond at the face changes the value by that alone.", "The cut leaves half of one plane on each side, and a face that ends in a whole plane can have very different values.", "The cut breaks 7.6 Cr–Te (2.73 Å) and 3.3 Ag–Te (2.71 Å) bonds per nm², for the two new faces together.", "The slab's two sides differ, so its energy and stress are their means, and any pair of numbers is in the order of the terminations.", "The slab is bare and stoichiometric. A learned potential (PET-OMat) chose its cut and starting positions, from which r²SCAN+rVV10 relaxed it, with its middle held. A reconstruction may have been missed, and no other thickness was tried.", "The values leave out spin–orbit coupling.", "The remaining notes are on the crystal's structure and ground state.", "r²SCAN+rVV10 can give a metal moments that are too large, or that the real one lacks, and can choose the wrong order."], "caution": "Some of these results are doubtful; see the notes after them.", "structure": {"origin_choice": 2, "cell": {"a": 11.422}, "sites": [["Ag", "8a", 0.125, 0.125, 0.125], ["Cr", "16d", 0.5, 0.5, 0.5], ["Te", "32e", 0.2618, 0.2618, 0.2618]], "relaxed_in": "r²SCAN+rVV10", "starting_structure": "a measured one from the Crystallography Open Database", "slab": {"atoms": 84, "thickness_A": 12.1, "surface_cell": {"a": 11.42, "b": 16.15, "gamma": 90.0}}}, "values": {"mean_surface_energy_J_per_m2": 0.76, "work_function_eV": [4.76, 5.18], "mean_tensile_surface_stress_averaged_over_directions_N_per_m": 0.1, "outer_atoms_move_out_from_slab_middle_A": [{"Te": 0.3}, {"Te": -0.16}], "moment_within_spheres_of_topmost_atoms_μB": [{"Cr": 3.4}, {"Cr": 3.16}], "their_moment_within_spheres_in_the_crystal_μB": [{"Cr": 3.11}, {"Cr": 3.11}]}, "ground_state": {"method": "r²SCAN+rVV10", "program": "dft", "energy_above_hull_meV_per_atom": 0, "magnetic_order": "ferromagnetic"}, "notes_on_the_results": {"notes": ["Relaxing forms new Te–Te bonds of 2.81 Å.", "It moves Ag atoms by up to 2.0 Å, so the values are of a face that has rearranged, and may no longer end as it was cut.", "Another cut of this face gives 0.79 J/m², as the mean of its two sides.", "Another cut of this face gives 0.79 J/m².", "The remaining notes are on the crystal's structure and ground state.", "Spin–orbit coupling takes the ground state's density of states at the Fermi level from 0.37 to 0.29 per eV per atom."]}, "run_times": {"this_property": ["The learned potential PET-OMat, first guess at the structure, which DFT may not use (14 atoms): 11 s on 4 vCPUs (AMD EPYC).", "The learned potential PET-OMat, screening and relaxations of candidate slabs, 4 runs (at most 96 atoms): from 80 s (1 face) to 4.9 min (8 faces) on 16 vCPUs, summing to 9.3 min.", "r²SCAN+rVV10 relaxation in a fixed cell, 6 runs (spin-polarised, cell with vacuum): from 67 s (28 atoms, 25 k-points, 4 steps) to 11 min (42 atoms, 20 k-points, 14 steps) on 16 vCPUs (AMD EPYC), summing to 30 min.", "r²SCAN+rVV10 relaxation in a fixed cell (84 atoms, 12 k-points, spin-polarised, cell with vacuum, 13 steps): 13 min on 32 vCPUs (AMD EPYC).", "r²SCAN+rVV10 single point, 13 runs (spin-polarised): from 59 s (14 atoms, 490 k-points) to 13 min (84 atoms, 20 k-points, cell with vacuum) on 16 vCPUs (AMD EPYC), summing to 40 min.", "Together these used 28 vCPU-hours.", "These runs were for 7 cuts of its faces together."]}}